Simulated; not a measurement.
{"material": "amorphous As₃₅Sb₃₁Se₂₁Te₁₃", "nominal_atomic_percent": {"As": 35.0, "Sb": 31.0, "Se": 21.0, "Te": 13.0}, "how_its_cells_were_made": "A learned potential (a NEP) cooled 6 melts of about 100 atoms (starting temperature 1200 K) at 0.7 K/ps, under 0.3 GPa, and another, PET-MAD, annealed them. VASP, in r²SCAN+rVV10 without spin, then relaxed each glass's atoms and volume at 0 K. The melts were cooled under a load, which was chosen to bring six trial glasses near their measured densities. So fast a quench leaves more disorder than a real glass has, and the composition may really crystallise or unmix.", "cell": "Number 1 of 6. One cell's values scatter about the glass's.", "atoms_in_the_cell": {"As": 35, "Sb": 31, "Se": 21, "Te": 13}, "structure": {"method": "A learned potential's quench, last relaxed in r²SCAN+rVV10 by our DFT code.", "cubic_cell_side_angstrom": 14.49, "positions_angstrom": {"As": [[10.06, 7.83, 0.75], [11.79, 5.61, 3.22], [10.29, 1.11, 8.74], [6.99, 8.7, 2.66], [4.54, 1.6, 1.38], [10.79, 13.49, 6.26], [10.94, 4.78, 8.76], [12.91, 9.18, 9.11], [5.14, 5.42, 7.13], [11.62, 11.87, 7.96], [8.67, 6.84, 2.52], [0.4, 14.2, 13.09], [12.4, 1.67, 7.63], [1.04, 11.31, 6.79], [6.06, 6.77, 10.76], [5.79, 5.09, 2.87], [7.08, 13.51, 5.14], [6.45, 7.17, 5.94], [6.21, 8.07, 0.4], [9.77, 3.14, 10.11], [8.73, 12.12, 6.39], [0.4, 6.38, 11.19], [12.51, 7.88, 3.85], [13.18, 10.32, 6.88], [11.95, 6.17, 0.82], [5.45, 14.28, 10.67], [7.08, 5.78, 0.85], [7.74, 13.36, 8.35], [8.2, 13.26, 12.8], [5.21, 7.31, 3.77], [1.9, 12.48, 14.09], [8.51, 11.38, 14.4], [0.63, 10.7, 0.75], [11.5, 9.67, 1.56], [0.59, 12.02, 2.85]], "Sb": [[7.0, 3.4, 5.92], [8.63, 11.87, 10.51], [13.28, 3.61, 9.25], [13.89, 10.81, 11.11], [1.51, 3.55, 12.85], [5.58, 13.82, 13.28], [11.14, 11.34, 13.93], [6.03, 4.15, 11.57], [7.32, 13.82, 2.46], [3.21, 1.1, 10.01], [0.17, 7.34, 5.36], [7.38, 3.65, 9.04], [6.51, 9.65, 8.44], [8.31, 8.85, 13.23], [2.18, 3.03, 6.69], [2.87, 9.25, 1.24], [3.11, 14.05, 5.14], [14.24, 4.36, 3.37], [5.33, 12.19, 8.09], [9.74, 10.63, 3.34], [10.76, 3.89, 14.4], [3.26, 11.45, 12.03], [3.27, 8.71, 12.92], [3.9, 6.61, 9.2], [10.64, 6.7, 10.64], [14.01, 0.68, 1.05], [9.97, 1.0, 2.68], [11.36, 14.41, 10.88], [2.79, 13.45, 2.28], [11.21, 3.31, 5.83], [3.46, 4.11, 1.95]], "Se": [[1.14, 6.77, 3.04], [12.74, 5.75, 12.01], [7.77, 6.45, 9.08], [3.52, 3.61, 10.59], [11.12, 9.57, 12.07], [14.03, 4.81, 6.01], [3.45, 4.94, 13.98], [6.61, 10.29, 11.04], [14.37, 3.22, 0.51], [8.31, 5.61, 5.66], [0.63, 13.51, 5.98], [9.11, 3.39, 1.84], [9.02, 1.78, 5.59], [2.1, 1.88, 4.36], [2.42, 1.08, 13.14], [6.21, 1.73, 14.12], [3.22, 5.25, 5.72], [5.92, 1.37, 3.35], [7.23, 1.34, 10.72], [4.03, 8.98, 8.2], [1.76, 11.12, 9.98]], "Te": [[13.4, 13.25, 9.31], [8.97, 5.46, 12.66], [11.7, 12.59, 3.97], [12.78, 2.19, 11.65], [10.38, 8.58, 5.23], [4.53, 1.6, 7.53], [12.67, 1.81, 3.92], [4.71, 11.4, 1.71], [11.32, 0.26, 0.27], [0.31, 7.42, 8.78], [5.43, 11.46, 5.32], [1.51, 10.14, 4.45], [0.46, 8.42, 12.84]]}}, "density": {"method": "The volume that VASP's r²SCAN+rVV10 gave after the learned potential's quench.", "known_error": "It was about 4% under the measured density in 32 chalcogenide glasses and films.", "g_per_cm3": 5.3}, "thermal_conductivity": {"method": "Calculated by the harmonic theory of Allen and Feldman, in r²SCAN+rVV10 without spin, by our plane-wave PAW DFT code. That relaxed the cell's atoms again at its volume, to 0.003 eV/Å, and found its force constants by perturbation theory, at 300 eV and Γ. They were interpolated to 4×4×4 wavevectors, with the long-ranged forces of the Born charges. A mode's diffusivity sums its couplings to the others by the heat flux, and we gave that sum's delta function a Gaussian's standard deviation of 0.35 meV, which is four spacings of the lower half of the modes. The modes have Bose–Einstein statistics, and the structure is frozen at every temperature. Anharmonicity, the long free paths of sound waves, any electrons' heat and a film's interfaces are left out.", "known_error": "It usually reads low, and it failed its check on changes. For about 35 chalcogenide glasses and films at room temperature, it gave a median of about 0.75 of the measured value, and 0.6 to 1.15 for eight in ten. Most bulk selenides read about 0.7, as did Ge₂Sb₂Te₅, the best-measured film, while one laboratory's films and two Te-rich glasses mostly read high. It followed the changes among bulk Ge–Ga–Se glasses, but among like tellurides it did worse than assuming none. Other temperatures are unchecked, and many such glasses soften or crystallise below 600 K.", "cautions": ["Some of these results are doubtful; see the notes after them."], "at_300_k_w_per_m_k": 0.148, "along_x_y_and_z_at_300_k_w_per_m_k": [0.127, 0.151, 0.164], "by_temperature_w_per_m_k": {"100 K": 0.137, "150 K": 0.143, "200 K": 0.146, "250 K": 0.147, "300 K": 0.148, "400 K": 0.148, "500 K": 0.149, "600 K": 0.149}, "notes_on_the_results": {"cautions": ["In this cell, some interpolated modes away from Γ are imaginary, and are left out."]}}, "dielectric_response": {"method": "Perturbation theory in r²SCAN+rVV10 by our DFT code, on one shifted k-point, with the ions' part from the harmonic modes at Γ. One soft mode can dominate that part in a cell.", "known_error": "These weren't checked against measurements, and defect levels in a quenched cell's gap can inflate them. In 99 chalcogenide cells the electronic constant was a median 6% above that of a method in VASP, and the static one 9%. In this cell, the program warned that the k-points may be too few for this response.", "electronic_dielectric_constant": 15.4, "static_dielectric_constant": 28.9, "mean_born_charges_e": {"As": 0.03, "Sb": 2.17, "Se": -2.31, "Te": -1.53}}, "run_times": ["r²SCAN+rVV10 relaxation, perturbation theory with a field and Allen–Feldman sums in our DFT code (100 atoms): 1,039 s on 16 vCPUs (AMD EPYC)."]}